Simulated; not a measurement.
{"formula": "Sb2Te3", "space_group": "R-3m", "property": "band gap", "method": {"name": "HSE06, without phonons or spin–orbit coupling, but for the values that name the coupling", "program": "dft"}, "notes": ["The change that spin–orbit coupling makes to the gap is from HSE06 made self-consistent with it.", "In our tests on 16 gaps under 4 eV, HSE06 with the coupling was 0.2 eV narrower than measured on average, and it can be 1 eV narrower in an ionic crystal.", "The remaining notes are on the crystal's structure and ground state.", "The ground state's two gaps alone don't show whether spin–orbit coupling has inverted the bands."], "caution": "Some of these results are doubtful; see the notes after them.", "structure": {"cell": {"a": 4.284, "c": 31}, "sites": [["Sb", "6c", 0, 0, 0.3971], ["Te", "3a", 0, 0, 0], ["Te", "6c", 0, 0, 0.2148]], "relaxed_in": "r²SCAN+rVV10", "starting_structure": "a measured one from the Crystallography Open Database"}, "values": {"band_gap_eV": 0.43, "gap_type": "direct", "valence_top_at": "Γ", "conduction_bottom_at": "Γ", "least_direct_gap_eV": 0.43, "band_gap_with_spin_orbit_eV": 0.0}, "measured": ["The measured band gap is 0.19 eV, at 4.2 K, by Landau-level spectroscopy, on a film, taken here to be of the form with space group R-3m (Mohelsky et al., arXiv:2312.07402, 2023).", "A measured gap includes the effects of vibrations and of spin–orbit coupling, which usually narrow it, and an optical one is lower again by the exciton's binding. Where the gap is indirect, a value that isn't said to be direct or indirect may be the lowest direct gap.", "Measured: band gap 0.3 eV (tetradymite, 298 K)."], "ground_state": {"method": "r²SCAN+rVV10", "program": "dft", "energy_above_hull_meV_per_atom": 0, "band_gap_eV": 0.29, "band_gap_with_spin_orbit_eV": 0.09, "magnetic_order": "none"}, "notes_on_the_results": {"notes": ["With the coupling, any gap is under 0.05 eV.", "The remaining notes are on the crystal's structure and ground state.", "Learned potentials relaxed some other structures of this formula and put them higher, and DFT didn't calculate them, so one may still be lower."], "on_the_method": {"known_error": "In our tests on 27 semiconductors to which it gave under 1 eV, HSE06 missed the measured gap by 0.2 eV on average."}}, "run_times": {"this_property": ["HSE06 single point with band energies, 2 runs (5 atoms, 100 k-points): 2.2 min (bands at 3 k-points) and 2.8 min (bands at 7 k-points) on 16 vCPUs (Intel Xeon).", "HSE06+SOC single point with band energies (5 atoms, 100 k-points, bands at 1 k-point): 2.2 min on 16 vCPUs (AMD EPYC).", "Together these used 1.9 vCPU-hours."]}}